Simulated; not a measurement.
{"formula": "CaCuPtO4", "space_group": "C2/c", "property": "relaxed structure and formation energy", "method": {"name": "r²SCAN", "program": "our DFT code", "known_error": "On oxides and halides in our tests, it missed measured formation enthalpies by 0.07 eV per atom and volumes by 1% on average. Its competing phases and elements may have used any of our builds. Put on one zero, their energies agreed within 0.13 meV per atom in nine of ten, but about one magnetic run in fifty ended in another state."}, "notes": ["A learned potential took the relaxation's first steps, and DFT finished it. No distortion of lower symmetry was looked for, except any that an order of spins or orbitals brings, so the crystal may be unstable against one.", "The values with spin–orbit coupling rest on a further run, with no atom moved and the spins started along c. All the others leave it out. In our tests on six compounds, our DFT code and VASP differed by 0.01 eV per atom on average in the coupling's effect on the formation energy.", "The hull is built from a list of measured and predicted phases of these elements, in the same method. Most of those were relaxed by a learned potential and then loosely by DFT, which in a few left the potential's cell as it was.", "In our tests the cohesive energies of 22 transition metals missed by 0.4 eV per atom on average, and a compound carries its elements' errors in proportion.", "A label such as O1 counts that element's sites, in the structure's order.", "The formation energy is relative to fcc Ca, fcc Cu, fcc Pt and O₂ molecules.", "Our list of phases has no other structure of this formula, so none was compared.", "r²SCAN binds monovalent Cu in oxides too weakly against divalent Cu and the metal, by about 0.1 eV for each Cu atom in our test against measurement. So it makes Cu₂O unstable against CuO and Cu, though the real one is stable.", "Its gap is called direct or indirect in the zone of the magnetic cell, which is twice as large as the crystal's primitive cell and folds its bands.", "r²SCAN can choose the wrong magnetic order, or give one to a crystal that really has none."], "caution": "Some of these results are doubtful; see the notes after them.", "structure": {"cell": {"a": 6.907, "b": 9.98, "c": 5.72, "beta": 122.92}, "sites": [["Ca", "4e", 0, 0.3977, 0.25], ["Cu", "4a", 0, 0, 0], ["Pt", "4c", 0.25, 0.25, 0], ["O", "8f", 0.0747, 0.2486, 0.582], ["O", "8f", 0.234, 0.0484, 0.9283]], "relaxed_in": "r²SCAN", "before_relaxation": {"source": "a calculated one from the Alexandria database", "space_group": "Imma", "cell": {"a": 6.063, "b": 6.357, "c": 9.576}, "sites": [["Ca", "4e", 0, 0.25, 0.6601], ["Cu", "4c", 0.25, 0.25, 0.25], ["Pt", "4a", 0, 0, 0], ["O", "8h", 0, 0.0467, 0.2119], ["O", "8i", 0.2112, 0.25, 0.9807]]}}, "values": {"formation_energy_eV_per_atom": -1.45, "energy_above_hull_meV_per_atom": 51, "cohesive_energy_eV_per_atom": 4.74, "band_gap_eV": 1.02, "gap_is_direct": false, "least_direct_gap_eV": 1.21, "density_g_per_cm3": 7.28, "volume_Å3_per_atom": 11.82, "magnetic_order": "antiferromagnetic", "kind_of_order_is_decided_in_this_method": true, "net_moment_μB_per_formula_unit": 0.0, "formation_energy_with_spin_orbit_eV_per_atom": -1.463, "band_gap_with_spin_orbit_eV": 0.98, "dimensions_of_bonding": 3, "is_polar": false, "nearest_neighbours_Å": {"Cu–O": 1.93, "Pt–O": 2.01, "Ca–O": 2.24}, "neighbours": {"Ca": "8 O (4 at 2.24 to 2.31, 2 at 2.60 and 2 at 2.94 Å)", "Cu": "6 O (2 at 1.93, 2 at 2.13 and 2 at 2.53 Å)", "Pt": "6 O (2 at 2.01, 2 at 2.03 and 2 at 2.04 Å) [PtO₆ octahedron, angles 80 to 100°]", "O1": "2 Pt at 2.01 and 2.03 Å (99° apart), 2 Ca at 2.24 and 2.94 Å and 1 Cu at 2.53 Å", "O2": "2 Cu at 1.93 and 2.13 Å, 1 Pt at 2.04 Å and 2 Ca at 2.31 and 2.60 Å"}, "shortest_distances_of_other_pairs_Å": {"Cu–Cu": 2.86, "Cu–Pt": 3.03, "Pt–Pt": 3.06, "Ca–Cu": 3.11, "Ca–Pt": 3.14, "Ca–Ca": 3.51}, "lowest_mixture_of_other_formulas": [{"formula": "CaPtO3", "space_group": "Cmcm", "share_of_atoms": 0.714, "formation_energy_eV_per_atom": -1.793, "structure_is_from": "the Materials Project"}, {"formula": "CuO", "space_group": "C2/c", "share_of_atoms": 0.286, "formation_energy_eV_per_atom": -0.771, "structure_is_from": "the Materials Project"}], "energy_above_that_mixture_meV_per_atom": 51}, "notes_on_the_results": {"notes": ["The crystal's relaxation began in space group Imma with 14 atoms in the primitive cell, and didn't keep that symmetry.", "Through its 8 O, Ca shares faces with 2 Cu and 2 Pt, edges with 4 Ca, and corners with 6 Cu and 6 Pt. Through its 6 O, Cu shares faces with 2 Ca, edges with 2 Cu and 4 Pt, and corners with 6 Ca. Through its 6 O, Pt shares faces with 2 Ca, edges with 4 Cu and 2 Pt, and corners with 6 Ca.", "Without a U, the gap in r²SCAN of a compound with moments on an open d shell can be several times too narrow."]}, "run_times": {"relaxation_and_ground_state": ["The learned potential PET-MAD, first guess at the structure, which DFT may not use (14 atoms): 15 s on 4 vCPUs (Intel Xeon).", "Our DFT code, r²SCAN single point, 5 runs (14 atoms): from 11 s (48 k-points, spin-polarised) to 18 s (128 k-points, spin-polarised, light settings) on 4 vCPUs (AMD EPYC), summing to 75 s.", "Our DFT code, r²SCAN single point, 23 runs (spin-polarised): from 7 s (14 atoms, 5×5×5 k-mesh, light settings) to 31 s (28 atoms, 128 k-points) on 16 vCPUs (AMD EPYC), summing to 6.6 min.", "Our DFT code, r²SCAN relaxation, 6 runs (spin-polarised): from 12 s (28 atoms, 30 k-points, 2 steps) to 80 s (28 atoms, 128 k-points, 5 steps) on 16 vCPUs (AMD EPYC), summing to 3.4 min.", "Our DFT code, r²SCAN single point, 17 runs (spin-polarised): from 21 s (14 atoms, 4×4×4 k-mesh, light settings) to 3.5 min (28 atoms, 128 k-points) on 4 vCPUs (Intel Xeon), summing to 32 min.", "Our DFT code, r²SCAN relaxation, 2 runs (28 atoms, 32 k-points, spin-polarised): 47 s (2 steps) and 5.3 min (5 steps) on 4 vCPUs (Intel Xeon).", "Our DFT code, r²SCAN single point with band energies, 2 runs (28 atoms, 128 k-points, spin-polarised): 2.5 min (bands at 110 k-points) and 4.0 min (bands at 53 k-points) on 16 vCPUs (Intel Xeon).", "Our DFT code, r²SCAN single point with band energies, 2 runs (28 atoms, spin-polarised): 40 s (18 k-points, bands at 12 k-points) and 6.0 min (128 k-points, bands at 15 k-points) on 4 vCPUs (Intel Xeon).", "Our DFT code, r²SCAN+SOC single point with band energies (28 atoms, 18 k-points, bands at 12 k-points): 13 min on 4 vCPUs (Intel Xeon).", "Together these used 8.3 vCPU-hours."]}}